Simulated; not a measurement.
{"material": "amorphous Co₅₄Fe₃₁Hf₁₅", "nominal_atomic_percent": {"Co": 54.0, "Fe": 31.0, "Hf": 15.0}, "how_its_cells_were_made": "The learned potential PET-OMat-S 1.0 cooled 4 melts of about 100 atoms (starting temperature 1800 to 2000 K) at 14 to 16 K/ps, with its pressure corrected to DFT's, to 45% of their starting temperature, and then to 300 K in a few ps. VASP, in r²SCAN at one k-point, with collinear spin from a ferromagnetic start, then relaxed each glass's atoms and volume at 0 K. So fast a quench leaves more disorder than a real glass has, and the composition may really crystallise or unmix.", "cell": "Number 2 of 4. One cell's values scatter about the glass's.", "atoms_in_the_cell": {"Co": 54, "Fe": 31, "Hf": 15}, "structure": {"method": "A learned potential's quench, relaxed in r²SCAN by VASP.", "cubic_cell_side_angstrom": 10.846, "positions_angstrom": {"Co": [[1.1, 6.38, 7.8], [4.68, 8.81, 7.78], [2.55, 9.41, 5.82], [9.59, 6.28, 7.58], [7.08, 0.94, 6.45], [2.41, 3.36, 2.27], [10.6, 3.89, 8.0], [2.14, 4.72, 8.99], [6.6, 0.62, 10.59], [2.43, 7.22, 6.15], [8.77, 6.77, 9.91], [0.04, 8.73, 2.25], [8.05, 4.62, 8.19], [6.81, 3.95, 4.01], [4.85, 1.95, 7.07], [1.27, 1.63, 3.29], [2.67, 0.88, 5.36], [8.73, 9.9, 2.66], [10.75, 1.61, 8.38], [5.82, 0.11, 8.19], [9.56, 1.33, 3.31], [4.62, 3.69, 3.19], [10.75, 7.12, 0.6], [2.95, 5.02, 6.71], [5.37, 2.13, 4.88], [3.87, 1.47, 3.17], [8.5, 1.01, 1.11], [3.26, 3.77, 10.67], [9.49, 0.1, 6.88], [8.38, 7.45, 5.97], [2.62, 3.09, 4.84], [3.72, 5.32, 1.72], [0.08, 7.84, 9.24], [2.1, 7.42, 2.06], [8.64, 7.41, 1.87], [10.79, 10.32, 4.39], [10.6, 0.88, 10.61], [7.22, 4.84, 10.36], [10.62, 5.35, 9.77], [4.95, 9.68, 2.88], [0.04, 0.11, 1.87], [6.76, 9.25, 9.47], [3.79, 7.87, 3.85], [1.16, 0.08, 6.96], [10.69, 4.05, 3.58], [9.28, 5.15, 1.19], [4.29, 1.79, 9.6], [0.87, 4.43, 6.11], [4.87, 7.33, 1.66], [1.94, 0.35, 9.3], [7.03, 9.23, 6.8], [6.92, 7.22, 0.32], [6.74, 2.3, 8.83], [3.51, 0.06, 7.59]], "Fe": [[1.22, 7.96, 4.22], [3.47, 9.1, 0.96], [6.78, 3.39, 6.53], [0.99, 4.83, 1.05], [10.59, 6.22, 5.23], [1.2, 9.47, 0.14], [8.21, 2.23, 4.88], [8.36, 3.28, 2.37], [4.83, 7.08, 5.94], [10.72, 2.64, 1.58], [8.3, 0.33, 8.87], [5.29, 5.93, 3.74], [4.74, 4.33, 5.56], [8.49, 5.75, 3.73], [6.33, 9.4, 1.01], [8.39, 10.22, 5.01], [4.3, 10.3, 9.88], [3.74, 6.64, 8.24], [6.76, 5.46, 1.89], [9.56, 8.14, 4.08], [9.06, 4.41, 5.84], [6.85, 5.72, 5.79], [0.97, 2.99, 10.1], [4.78, 0.44, 1.26], [5.01, 5.69, 10.64], [4.77, 7.99, 10.07], [8.79, 2.39, 7.41], [10.79, 6.3, 2.8], [8.79, 8.65, 8.3], [2.25, 8.84, 8.41], [10.74, 10.12, 8.86]], "Hf": [[5.68, 3.04, 0.76], [2.35, 5.48, 3.98], [0.06, 2.03, 5.54], [8.96, 2.95, 10.21], [9.12, 9.37, 0.13], [6.63, 6.87, 8.28], [6.74, 0.85, 3.07], [5.02, 4.18, 8.48], [4.98, 10.3, 5.41], [6.81, 8.15, 3.74], [2.38, 6.76, 10.5], [10.84, 8.63, 6.53], [2.4, 10.12, 3.2], [2.37, 2.52, 7.65], [2.38, 1.25, 0.76]]}}, "density": {"method": "The volume that VASP's r²SCAN gave after the learned potential's quench.", "known_error": "Against 31 measured amorphous metals it was 3% high on average, and its root-mean-square error in a change was 9%.", "g_per_cm3": 9.88}}